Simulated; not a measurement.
{"fragment": "O", "formula": "O", "covered_by": "O*, 13 in the cell, or 7.8 a nm²", "face": "Mo(321)", "about": "Part of a network of reactions for the thermal atomic layer deposition of Mo on itself. The slab was cut from the crystal at rev-vdW-DF2's lattice (a = 3.149 Å), and is 8.2 Å thick, with its lowest 45% of atoms held. It has narrow (110) terraces, between close-packed steps. In rev-vdW-DF2's tests of this slab with Cl, CO and an adatom, a finer k-mesh than the energies' moved an energy of adsorption by up to 0.02 eV (0.9%), a wider cell (where the site was the same) by 0.010 eV (0.5%), and more held layers by 0.007 eV (0.4%), where the percentages are of those energies' mean size.", "method": "Plane-wave PAW DFT in our DFT code. rev-vdW-DF2 made the structures and vibrations, from starts that learned potentials proposed, and r²SCAN+rVV10, optB88-vdW and RPBE are single points on those structures. optB88-vdW is close kin to rev-vdW-DF2, so their agreement shows little. RPBE has no dispersion, so it binds large fragments too weakly, to the slab and to each other. A star marks what is adsorbed. Energies are electronic, with no zero-point energy unless they say so. PET-MAD ran with D3 dispersion. The slab is Mo99, with its lowest 45 atoms held, in a cell of 1.67 nm² by 22.5 Å, with a dipole correction. Its k-mesh is 2×2 shifted for structures and 2×2 shifted for energies, which are extrapolated from a Gaussian smearing of 0.2 eV. Each energy had a search for lower electronic states. rev-vdW-DF2's also tested for a magnet, and the other methods have spin only where it found one. In a bond or a structure the slab's atoms are marked (s) and the layer's (l), and z is from the slab's highest atom under the layer alone. Atoms count as bonded within 1.22 times the sum of their covalent radii plus 0.1 Å, and hollows of different stacking aren't told apart. Wavenumbers are with the slab held still, so by the reduced mass the stretch of a bond to one of its atoms is too low, by up to about half where that atom is much the lighter. The layer is held still too, so the stretch of a heavy atom's bond to one of its light atoms can be several times too low. The layer's copies are spectators, and whatever the equation names is added to them. Every structure has that same count, which stay whole on the slab but are arranged anew, and its energy is taken against the layer alone, as its own search arranged it, which needn't be the lowest way. What is added can squeeze the spectators into the rest of a small cell, which can cost more than on a wide face at this coverage. Only a metal atom that is added, bare or in a complex, may bond to spectators, and not if one of its ligands is their like. Any other bond to one counts as another species, and so as another step. Whether such a layer would form, or last at a process's temperature, isn't tested here.", "the_layer_alone_in_rev-vdW-DF2": {"copies_by_their_bonds": {"O to 3 Mo": 13}}, "known_errors": ["Against 9 binding energies of H, O and small molecules on Ru, Rh and Ir, derived from measurements, the mean absolute error was 0.33 eV (29% of the mean size) in rev-vdW-DF2, 0.49 (43%) in r²SCAN+rVV10, 0.33 (29%) in optB88-vdW and 0.29 (25%) in RPBE. In rev-vdW-DF2, all of them were too strong. RPBE's error is mostly that of NH₃ and two alkanes, which it binds too weakly or not at all. In rev-vdW-DF2, 7 differences between them of over 0.2 eV (0.61 on average) were 25% off, and 100% had the right sign. So rev-vdW-DF2 missed our pass mark (0.2 eV and 25%, with differences under 50% off and 85% right in sign). Trends between faces are barely tested. No measured case had a halogen, a precursor or a large ligand, or was on Mo or a compound.", "That check is of clean faces. Among spectators only two values were checked, water's binding among O on Ru and CO's barrier to burning among O on Rh (with 0.44 of a layer, against the measured 0.5), and the mean absolute error was 0.18 eV (20% of the mean size) in rev-vdW-DF2, 0.33 (37%) in r²SCAN+rVV10, 0.18 (21%) in optB88-vdW and 0.27 (30%) in RPBE. These are too few for a pass.", "A lower arrangement may exist. A fragment that is no step's reactant has seldom had such a start.", "Of 161 random states and tops on covered faces, a search twice as long from another seed found one lower by over 0.1 eV for 29 (18%), by 1.12 eV at most, and only a higher one for 25. It found one for 1 of the 2 that had none.", "In 14 random cases with no spin in the narrower cells, VASP's r²SCAN+rVV10 gave the saddles' heights over their two ends within 0.008 eV of this program's on average (1.0% of their mean size), and 0.04 eV at worst."], "search": "The learned potential PET-MAD relaxed 65 starts, and then 32 changes to the lowest. Another learned potential relaxed the lowest again. DFT relaxed 3 of the proposed structures.", "reaction": "H2O(g) → O* + H2(g)", "its_energy_eV": {"covered": {"rev-vdW-DF2": -1.47, "r²SCAN+rVV10": -1.53, "optB88-vdW": -1.52, "RPBE": -0.98, "range": "0.55 eV, 40% of their mean size (0.06 eV without RPBE)", "signs": "agree"}, "clean": {"rev-vdW-DF2": -1.82, "r²SCAN+rVV10": -1.94, "optB88-vdW": -1.89, "RPBE": -1.43}}, "rise_from_the_clean_face_eV": {"rev-vdW-DF2": 0.35, "r²SCAN+rVV10": 0.41, "optB88-vdW": 0.36, "RPBE": 0.44, "range": "0.09 eV, 23% of their mean size (0.06 eV without RPBE)", "signs": "agree"}, "in_rev-vdW-DF2": {"bonded": "O to 3 Mo", "bonded_on_the_clean_face": "O to 3 Mo", "bonds_to_the_slab_Å": {"O1–Mo(s)": [1.97, 1.99, 2.12]}, "bader_charge_e": -1.07, "work_function_eV": {"the_layer_alone": 4.84, "with_it": 4.88}, "wavenumbers_cm-1": "324 447 548", "to_the_nearest_spectators_Å": ["O1–O(l) 3.16", "O1–O(l) 3.51", "O1–O(l) 3.69"], "structure_Å": "O1 0.00 0.00 0.42; Mo(s) -0.46 0.50 -1.60; Mo(s) -0.40 -1.90 0.00; Mo(s) 1.88 -0.37 -0.05; O(l) -3.12 0.37 0.09; O(l) 1.57 3.12 0.08; O(l) -1.01 -3.52 0.90"}, "notes": ["Some of the clean face's values are from a cell of another width."], "run_times": ["a search for a fragment's layers with the learned potential PET-MAD (139 atoms): 3,742 s on 16 vCPUs (AMD EPYC).", "anneals by molecular dynamics, and relaxations with a learned potential, and not DFT (112 atoms): 107 s on one shared H100.", "relaxations with a learned potential, and not DFT, 2 runs (112 to 113 atoms): 1 s each on one shared H100.", "rev-vdW-DF2 relaxation of a slab in our DFT code, 8 runs (112 to 113 atoms): 113 to 679 s each on 16 vCPUs (AMD EPYC, Intel Xeon).", "rev-vdW-DF2 single point on a slab in our DFT code, with a search for lower electronic states, 4 runs (112 to 113 atoms): 62 to 1,350 s each on 16 vCPUs (AMD EPYC, Intel Xeon).", "a search for a fragment's poses with the learned potential PET-MAD (100 atoms): 98 s on 16 vCPUs (Intel Xeon).", "a search for a fragment's poses among spectators with the learned potential PET-MAD (113 atoms): 146 s on 16 vCPUs (AMD EPYC).", "r²SCAN+rVV10 single point on a slab in our DFT code, with a search for lower electronic states, 2 runs (112 to 113 atoms): 273 to 325 s each on 16 vCPUs (AMD EPYC, Intel Xeon).", "optB88-vdW single point on a slab in our DFT code, with a search for lower electronic states, 2 runs (112 to 113 atoms): 56 to 62 s each on 16 vCPUs (AMD EPYC).", "RPBE single point on a slab in our DFT code, with a search for lower electronic states, 2 runs (112 to 113 atoms): 54 to 57 s each on 16 vCPUs (AMD EPYC, Intel Xeon).", "rev-vdW-DF2 force constants of an adsorbate by finite differences in our DFT code (113 atoms): 411 s on 16 vCPUs (Intel Xeon)."]}